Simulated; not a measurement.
{"material": "VPd₃ on InAs(110)", "family": "metallic compounds on III–V and II–VI semiconductors", "design": {"semiconductor": "InAs", "face": "(110)", "contact": "VPd3"}, "name": "VPd₃ on InAs(110)", "semiconductor": "InAs", "semiconductor_face": "(110)", "contact": "VPd3", "contact_structure": "relaxed from COD 2311010", "contact_space_group": "I4/mmm", "spin": "none, so any magnetic order is left out", "terminating_element": null, "segregated_element": null, "method": "Periodic cells of alternating semiconductor and contact, each with two interfaces and its own orientation of the contact, which takes the strain. The learned potential PET-MAD chose each cell's endings and arrangement. Our DFT code then relaxed all but the semiconductor's middle in r²SCAN (PAW, 480 eV). A barrier joins r²SCAN's Fermi level to the bulk's HSE06 band edges through the electrostatic potential in that middle, with spin–orbit coupling in the valence edge. It and the interface energy are means of the cell's two interfaces. The interface energy is against the bulk semiconductor and the strained contact, whose strain energy is the learned potential's, at the chemical potentials given, which are in the middle of any range that is left free, and against the pure element for any added atoms. That with no reservoir has each cell at the potentials that favour it least, of those that the two crystals allow. A relaxation has settled once its forces are under 0.12 eV/Å and the next step promises under 0.03 eV, or once they are under 0.35 eV/Å and two steps have gained under 0.03 eV.", "check_against_measurements": {"summary": "This method failed its comparison with measurements on such contacts. Against 47 published barriers of cleanly laid contacts on III–V crystals, nearly all pure metals and two on an antimony-covered face, it was 0.30 eV off (root mean square), and 0.19 eV too low on average. The difference between two contacts on one crystal was 0.22 eV off, which is worse than the 0.17 eV of predicting none, though the difference between two semiconductors under one metal did beat that. These compounds, the ordered alloys and interface energies are unchecked. So these values are this method's, and aren't known to be a real contact's.", "properties": {}}, "notes": ["arsenic's chemical potential is against its layers as r²SCAN relaxed them, which lie much further apart than in grey arsenic", "every interface is clean and at 0 K; the search lets the outer 3 to 4 Å of each crystal mix, which for a reactive metal can take up most or all of the contact, as that may be only 11 Å thick", "the search is short and can miss the lowest arrangement, and the barriers have no image lowering or band bending", "the k-mesh is shifted to leave out the zone's centre, so states at a band's very edge aren't sampled; a negative barrier means that the Fermi level lies in the band, and its size is rough", "VASP supplied the band edges' small steps from the k-mesh to the true extrema, and the spin–orbit shift"], "caution": "Some of these results are doubtful; see the notes after them.", "electron_barrier_eV": -0.34, "hole_barrier_eV": 0.59, "hse06_band_gap_eV": 0.25, "interface_energy_J_per_m2": 0.1, "interface_energy_with_no_reservoir_J_per_m2": 0.42, "values_are": "means over the cells", "cells_without_a_result": 0, "barrier_standard_error_eV": 0.08, "barrier_standard_error_is": "from the 0.14 eV by which such a contact's cells usually scatter", "chemical_potentials_against_the_elements_eV": {"In": -0.39, "As": -0.39, "V": -0.49, "Pd": -0.16}, "cells": [{"contact_face": "(101)", "contact_strains_percent": [6.0, -0.1], "area_angstrom2": 52.8, "formula": "As24In26Pd40V9", "electron_barrier_eV": -0.28, "hole_barrier_eV": 0.53, "interface_energy_J_per_m2": 0.07, "k_mesh": [4, 4, 1], "largest_force_eV_per_angstrom": 0.079, "relaxation_settled": true, "thickest_mixed_layer_angstrom": 2.7, "contact_atoms": 49, "contact_atoms_over_3.6_angstrom_from_the_semiconductors": 22, "structure_from_the_learned_potential": {"lattice_angstrom": [[4.319, 6.108, 0.0], [-4.319, 6.108, 0.0], [1.326, -1.278, 39.523]], "species": ["V", "V", "V", "Pd", "Pd", "Pd", "Pd", "Pd", "Pd", "As", "Pd", "Pd", "In", "In", "Pd", "As", "Pd", "Pd", "In", "As", "As", "In", "As", "In", "As", "In", "In", "As", "As", "In", "In", "As", "In", "As", "In", "As", "In", "As", "In", "As", "In", "As", "In", "As", "In", "As", "In", "As", "In", "As", "In", "As", "In", "As", "In", "In", "As", "As", "As", "In", "In", "As", "Pd", "Pd", "Pd", "In", "Pd", "Pd", "Pd", "In", "Pd", "Pd", "Pd", "Pd", "Pd", "V", "V", "V", "Pd", "Pd", "Pd", "Pd", "Pd", "Pd", "Pd", "Pd", "Pd", "V", "V", "V", "Pd", "Pd", "Pd", "Pd", "Pd", "Pd", "Pd", "Pd", "Pd"], "cartesian_positions_angstrom": [[-0.309, 8.089, -17.952], [4.074, 5.972, -17.901], [-0.236, 4.008, -17.753], [-2.912, 8.062, -17.098], [-2.792, 4.0, -17.026], [1.614, 5.972, -17.003], [-1.086, 9.966, -16.168], [-1.064, 6.192, -16.118], [-1.058, 2.064, -16.014], [0.811, 7.866, -15.689], [-3.842, 5.977, -15.404], [0.607, 4.212, -15.206], [-2.494, 8.088, -14.457], [-1.991, 4.212, -14.357], [2.264, 6.163, -13.978], [-0.415, 10.386, -13.775], [-0.097, 7.711, -13.362], [-0.363, 2.6, -13.049], [0.287, 5.178, -12.374], [1.974, 7.825, -11.928], [-2.107, 7.441, -11.815], [4.17, 6.153, -11.762], [0.044, 4.58, -9.78], [-2.176, 9.091, -9.711], [-0.064, 10.678, -9.676], [-2.167, 3.124, -9.653], [0.02, 6.107, -7.576], [2.166, 7.641, -7.558], [-2.151, 7.604, -7.545], [4.316, 6.118, -7.528], [-2.16, 9.162, -5.399], [0.0, 10.689, -5.399], [-2.16, 3.054, -5.399], [0.0, 4.581, -5.399], [-4.319, 6.108, -3.239], [-2.16, 7.635, -3.239], [0.0, 6.108, -3.239], [2.16, 7.635, -3.239], [2.16, 3.054, -1.08], [0.0, 10.689, -1.08], [-2.16, 3.054, -1.08], [0.0, 4.581, -1.08], [-4.319, 6.108, 1.08], [-2.16, 7.635, 1.08], [0.0, 6.108, 1.08], [2.16, 7.635, 1.08], [-2.16, 9.162, 3.239], [0.0, 10.689, 3.239], [-2.16, 3.054, 3.239], [0.0, 4.581, 3.239], [-4.319, 6.108, 5.399], [-2.16, 7.635, 5.399], [0.0, 6.108, 5.399], [2.16, 7.635, 5.399], [2.181, 3.141, 7.488], [2.174, 9.106, 7.537], [-0.049, 4.588, 7.563], [0.073, 10.7, 7.589], [2.007, 7.341, 9.553], [-0.269, 5.655, 9.997], [-0.122, 11.828, 9.984], [-1.913, 8.697, 10.153], [-0.04, 2.565, 10.386], [1.9, 4.705, 11.358], [-2.39, 6.647, 11.355], [1.77, 8.974, 11.591], [-0.765, 8.796, 12.42], [3.488, 6.757, 12.484], [-0.779, 4.732, 12.498], [0.884, 2.674, 13.081], [0.845, 6.772, 13.324], [0.825, 10.859, 13.31], [2.544, 4.73, 14.137], [-1.751, 6.773, 14.134], [-1.682, 2.689, 14.206], [0.045, 8.79, 14.922], [-0.005, 0.519, 14.975], [0.016, 4.87, 15.014], [-2.497, 4.734, 15.844], [1.764, 2.7, 15.782], [1.829, 6.768, 15.869], [-0.813, 6.793, 16.634], [-0.808, 10.815, 16.639], [-0.799, 2.711, 16.715], [-3.43, 6.772, 17.44], [0.92, 4.725, 17.48], [0.901, 8.812, 17.459], [2.728, 6.768, 18.345], [-1.604, 4.729, 18.316], [-1.63, 8.804, 18.313], [0.172, 10.846, 19.173], [0.211, 2.7, 19.224], [0.179, 6.765, 19.14], [-2.419, 6.754, 19.934], [1.906, 4.753, 20.022], [1.898, 8.804, 19.985], [3.643, 6.776, 20.853], [-0.71, 4.745, 20.817], [-0.72, 8.79, 20.79]]}, "structure_relaxed_in_r2scan": {"lattice_angstrom": [[4.319, 6.108, 0.0], [-4.319, 6.108, 0.0], [1.399, -1.276, 39.498]], "species": ["V", "V", "V", "Pd", "Pd", "Pd", "Pd", "Pd", "Pd", "As", "Pd", "Pd", "In", "In", "Pd", "As", "Pd", "Pd", "In", "As", "As", "In", "As", "In", "As", "In", "In", "As", "As", "In", "In", "As", "In", "As", "In", "As", "In", "As", "In", "As", "In", "As", "In", "As", "In", "As", "In", "As", "In", "As", "In", "As", "In", "As", "In", "In", "As", "As", "As", "In", "In", "As", "Pd", "Pd", "Pd", "In", "Pd", "Pd", "Pd", "In", "Pd", "Pd", "Pd", "Pd", "Pd", "V", "V", "V", "Pd", "Pd", "Pd", "Pd", "Pd", "Pd", "Pd", "Pd", "Pd", "V", "V", "V", "Pd", "Pd", "Pd", "Pd", "Pd", "Pd", "Pd", "Pd", "Pd"], "cartesian_positions_angstrom": [[-0.343, 8.089, -17.95], [4.046, 5.982, -17.858], [-0.248, 3.951, -17.774], [-2.917, 8.06, -17.064], [-2.79, 3.995, -17.027], [1.584, 5.978, -17.025], [-1.097, 10.022, -16.216], [-1.066, 6.131, -16.179], [-1.075, 2.026, -16.06], [0.771, 7.861, -15.721], [-3.841, 5.98, -15.357], [0.603, 4.163, -15.225], [-2.463, 8.071, -14.415], [-2.027, 4.191, -14.384], [2.166, 6.2, -14.078], [-0.503, 10.45, -13.766], [-0.029, 7.876, -13.348], [-0.419, 2.608, -13.119], [0.226, 5.22, -12.422], [2.022, 7.756, -11.811], [-2.037, 7.355, -11.794], [4.179, 6.171, -11.748], [0.079, 4.591, -9.786], [-2.156, 9.07, -9.741], [-0.039, 10.674, -9.658], [-2.128, 3.157, -9.646], [0.039, 6.1, -7.589], [2.174, 7.656, -7.548], [-2.138, 7.609, -7.544], [4.318, 6.118, -7.535], [-2.16, 9.162, -5.399], [0.0, 10.689, -5.399], [-2.16, 3.054, -5.399], [0.0, 4.581, -5.399], [-4.319, 6.108, -3.239], [-2.16, 7.635, -3.239], [0.0, 6.108, -3.239], [2.16, 7.635, -3.239], [2.16, 3.054, -1.08], [0.0, 10.689, -1.08], [-2.16, 3.054, -1.08], [0.0, 4.581, -1.08], [-4.319, 6.108, 1.08], [-2.16, 7.635, 1.08], [0.0, 6.108, 1.08], [2.16, 7.635, 1.08], [-2.16, 9.162, 3.239], [0.0, 10.689, 3.239], [-2.16, 3.054, 3.239], [0.0, 4.581, 3.239], [-4.319, 6.108, 5.399], [-2.16, 7.635, 5.399], [0.0, 6.108, 5.399], [2.16, 7.635, 5.399], [2.2, 3.122, 7.517], [2.192, 9.143, 7.53], [-0.022, 4.61, 7.557], [0.069, 10.719, 7.586], [1.991, 7.354, 9.52], [-0.264, 5.694, 10.016], [-0.186, 11.784, 10.027], [-1.986, 8.661, 10.148], [-0.112, 2.537, 10.467], [1.868, 4.661, 11.377], [-2.439, 6.627, 11.381], [1.743, 8.942, 11.634], [-0.783, 8.799, 12.454], [3.482, 6.747, 12.485], [-0.786, 4.731, 12.482], [0.874, 2.668, 13.129], [0.841, 6.766, 13.337], [0.82, 10.854, 13.349], [2.538, 4.735, 14.159], [-1.752, 6.765, 14.148], [-1.666, 2.693, 14.226], [0.016, 8.803, 14.901], [-0.025, 0.51, 14.988], [-0.004, 4.879, 14.996], [-2.497, 4.724, 15.865], [1.776, 2.694, 15.812], [1.822, 6.774, 15.883], [-0.827, 6.767, 16.659], [-0.812, 10.838, 16.662], [-0.819, 2.703, 16.757], [-3.435, 6.773, 17.434], [0.903, 4.721, 17.461], [0.87, 8.805, 17.451], [2.737, 6.764, 18.336], [-1.606, 4.716, 18.314], [-1.616, 8.817, 18.299], [0.224, 10.837, 19.184], [0.26, 2.71, 19.234], [0.219, 6.758, 19.146], [-2.386, 6.762, 19.922], [1.94, 4.75, 19.984], [1.948, 8.8, 19.956], [3.667, 6.778, 20.804], [-0.693, 4.748, 20.783], [-0.684, 8.788, 20.749]]}}, {"contact_face": "(110)", "contact_strains_percent": [-2.6, -3.4], "area_angstrom2": 79.1, "formula": "As38In39Pd62V16", "electron_barrier_eV": -0.38, "hole_barrier_eV": 0.63, "interface_energy_J_per_m2": 0.23, "rough_electron_barriers_at_the_semiconductors_upper_and_lower_faces_from_the_field_in_its_middle_eV": [-0.48, -0.29], "k_mesh": [4, 4, 1], "largest_force_eV_per_angstrom": 0.084, "relaxation_settled": true, "thickest_mixed_layer_angstrom": 4.0, "contact_atoms": 78, "contact_atoms_over_3.6_angstrom_from_the_semiconductors": 36, "structure_from_the_learned_potential": {"lattice_angstrom": [[4.319, 6.108, 0.0], [-8.638, 6.108, 0.0], [1.404, 2.337, 40.34]], "species": ["V", "V", "V", "V", "Pd", "Pd", "Pd", "Pd", "As", "Pd", "Pd", "Pd", "Pd", "Pd", "Pd", "In", "As", "In", "In", "Pd", "In", "As", "Pd", "Pd", "Pd", "As", "Pd", "As", "In", "Pd", "In", "As", "In", "As", "In", "As", "In", "As", "In", "In", "As", "As", "In", "In", "As", "In", "As", "In", "As", "In", "As", "In", "As", "In", "As", "In", "As", "In", "As", "In", "As", "In", "As", "In", "As", "In", "As", "In", "As", "In", "As", "In", "As", "In", "As", "In", "As", "In", "As", "In", "As", "As", "In", "In", "As", "As", "In", "In", "As", "In", "As", "Pd", "Pd", "Pd", "In", "Pd", "In", "As", "As", "In", "Pd", "Pd", "Pd", "Pd", "Pd", "Pd", "As", "Pd", "Pd", "Pd", "V", "Pd", "V", "V", "V", "Pd", "Pd", "Pd", "Pd", "Pd", "Pd", "Pd", "Pd", "V", "V", "V", "V", "Pd", "Pd", "Pd", "Pd", "Pd", "Pd", "Pd", "Pd", "Pd", "Pd", "Pd", "Pd", "V", "V", "V", "V", "Pd", "Pd", "Pd", "Pd", "Pd", "Pd", "Pd", "Pd", "Pd", "Pd", "Pd", "Pd"], "cartesian_positions_angstrom": [[0.459, 2.454, -17.158], [-3.851, 10.074, -17.156], [-3.812, 5.505, -17.023], [0.521, 7.11, -16.928], [-1.565, 8.446, -16.943], [-1.566, 3.928, -16.866], [-5.942, 6.991, -16.807], [2.846, 5.367, -16.63], [0.516, 4.962, -15.689], [-3.785, 8.077, -15.524], [-3.826, 3.297, -15.454], [-1.626, 1.705, -15.422], [-6.354, 4.491, -15.383], [-1.73, 6.103, -15.308], [2.074, 3.023, -15.162], [-7.944, 6.609, -15.092], [-4.332, 5.807, -14.632], [-4.279, 10.107, -13.911], [-1.518, 8.42, -13.845], [0.694, 6.776, -13.779], [-2.08, 3.806, -13.478], [1.368, 4.062, -12.995], [0.068, 1.987, -12.942], [-5.676, 8.326, -12.323], [-4.374, 5.523, -12.164], [2.285, 7.383, -11.888], [3.274, 5.131, -11.78], [-3.195, 7.758, -11.765], [-0.971, 6.058, -11.743], [0.201, 8.764, -11.723], [-7.033, 6.134, -11.635], [-4.386, 4.548, -9.908], [-6.376, 9.289, -9.896], [-0.072, 4.551, -9.718], [-2.187, 9.044, -9.65], [-4.131, 10.863, -9.609], [-2.19, 2.993, -9.623], [-6.434, 7.738, -7.671], [-4.364, 6.079, -7.589], [-0.026, 6.045, -7.55], [-2.174, 7.554, -7.513], [2.118, 7.584, -7.513], [0.048, 0.123, -7.455], [-2.16, 9.162, -5.399], [-4.319, 4.581, -5.399], [-6.478, 9.162, -5.399], [-4.319, 10.689, -5.399], [-2.16, 3.054, -5.399], [0.0, 4.581, -5.399], [-4.319, 6.108, -3.239], [-2.16, 7.635, -3.239], [-8.638, 6.108, -3.239], [-6.478, 7.635, -3.239], [0.0, 6.108, -3.239], [-2.16, 1.527, -3.239], [-2.16, 9.162, -1.08], [-4.319, 4.581, -1.08], [-6.478, 9.162, -1.08], [-4.319, 10.689, -1.08], [-2.16, 3.054, -1.08], [0.0, 4.581, -1.08], [-4.319, 6.108, 1.08], [-2.16, 7.635, 1.08], [-8.638, 6.108, 1.08], [-6.478, 7.635, 1.08], [0.0, 6.108, 1.08], [-2.16, 1.527, 1.08], [-2.16, 9.162, 3.239], [-4.319, 4.581, 3.239], [-6.478, 9.162, 3.239], [-4.319, 10.689, 3.239], [-2.16, 3.054, 3.239], [0.0, 4.581, 3.239], [-4.319, 6.108, 5.399], [-2.16, 7.635, 5.399], [-8.638, 6.108, 5.399], [-6.478, 7.635, 5.399], [0.0, 6.108, 5.399], [-2.16, 1.527, 5.399], [-2.142, 3.112, 7.48], [0.053, 4.545, 7.504], [-4.389, 4.517, 7.529], [-6.401, 9.178, 7.545], [-2.235, 9.124, 7.554], [-4.29, 10.754, 7.653], [-2.142, 7.357, 9.56], [-4.491, 6.088, 9.614], [0.186, 6.065, 9.631], [-2.033, 1.628, 9.643], [-4.446, 11.645, 10.19], [-6.268, 8.501, 10.266], [0.065, 1.927, 11.157], [1.485, 4.581, 11.418], [-6.372, 6.247, 11.465], [-2.363, 3.191, 11.768], [-4.707, 9.634, 11.995], [-2.487, 8.018, 12.029], [-4.53, 4.795, 12.36], [0.113, 6.089, 12.733], [-6.797, 8.436, 13.266], [2.416, 7.195, 13.437], [-2.312, 5.554, 13.448], [-0.149, 8.5, 13.463], [-0.357, 3.66, 13.517], [-2.371, 10.211, 13.514], [-4.537, 7.125, 13.598], [-4.487, 11.53, 13.692], [1.946, 4.736, 14.685], [-2.36, 7.842, 14.968], [-6.806, 6.35, 14.96], [-4.53, 4.768, 15.045], [-2.444, 3.255, 15.047], [-4.487, 9.292, 15.106], [-0.209, 6.272, 15.141], [-0.257, 1.73, 15.274], [1.909, 7.007, 16.385], [-6.679, 8.646, 16.376], [-0.198, 4.027, 16.386], [-2.379, 5.551, 16.389], [-2.381, 10.135, 16.378], [-4.572, 7.029, 16.383], [-0.24, 8.57, 16.408], [-4.6, 11.591, 16.422], [-2.397, 3.244, 17.754], [1.914, 4.767, 17.807], [-6.715, 6.304, 17.745], [-2.398, 7.827, 17.763], [-0.23, 6.288, 17.862], [-0.227, 1.709, 17.812], [-4.531, 9.326, 17.818], [-4.545, 4.763, 17.803], [-0.249, 3.982, 19.226], [-4.559, 11.626, 19.219], [-4.568, 7.037, 19.207], [-0.228, 8.59, 19.212], [-2.397, 5.526, 19.208], [1.94, 7.077, 19.218], [-6.706, 8.59, 19.211], [-2.381, 10.13, 19.197], [-4.534, 4.751, 20.655], [-0.223, 6.281, 20.64], [-0.212, 1.704, 20.656], [-4.543, 9.329, 20.651], [-2.408, 7.83, 20.564], [-2.412, 3.259, 20.631], [1.902, 4.779, 20.609], [-6.724, 6.303, 20.612], [-2.349, 5.58, 22.018], [1.986, 7.1, 22.02], [-6.703, 8.603, 22.047], [-2.393, 10.105, 22.002], [-4.557, 7.046, 22.042], [-0.25, 8.53, 22.022], [-0.264, 3.926, 22.074], [-4.569, 11.608, 22.052]]}, "structure_relaxed_in_r2scan": {"lattice_angstrom": [[4.319, 6.108, 0.0], [-8.638, 6.108, 0.0], [1.436, 2.302, 40.343]], "species": ["V", "V", "V", "V", "Pd", "Pd", "Pd", "Pd", "As", "Pd", "Pd", "Pd", "Pd", "Pd", "Pd", "In", "As", "In", "In", "Pd", "In", "As", "Pd", "Pd", "Pd", "As", "Pd", "As", "In", "Pd", "In", "As", "In", "As", "In", "As", "In", "As", "In", "In", "As", "As", "In", "In", "As", "In", "As", "In", "As", "In", "As", "In", "As", "In", "As", "In", "As", "In", "As", "In", "As", "In", "As", "In", "As", "In", "As", "In", "As", "In", "As", "In", "As", "In", "As", "In", "As", "In", "As", "In", "As", "As", "In", "In", "As", "As", "In", "In", "As", "In", "As", "Pd", "Pd", "Pd", "In", "Pd", "In", "As", "As", "In", "Pd", "Pd", "Pd", "Pd", "Pd", "Pd", "As", "Pd", "Pd", "Pd", "V", "Pd", "V", "V", "V", "Pd", "Pd", "Pd", "Pd", "Pd", "Pd", "Pd", "Pd", "V", "V", "V", "V", "Pd", "Pd", "Pd", "Pd", "Pd", "Pd", "Pd", "Pd", "Pd", "Pd", "Pd", "Pd", "V", "V", "V", "V", "Pd", "Pd", "Pd", "Pd", "Pd", "Pd", "Pd", "Pd", "Pd", "Pd", "Pd", "Pd"], "cartesian_positions_angstrom": [[0.423, 2.525, -17.13], [-3.855, 10.093, -17.115], [-3.886, 5.543, -17.002], [0.505, 7.155, -16.934], [-1.603, 8.478, -16.97], [-1.621, 3.964, -16.89], [-5.976, 7.029, -16.862], [2.799, 5.389, -16.637], [0.502, 4.962, -15.734], [-3.834, 8.04, -15.56], [-3.858, 3.292, -15.483], [-1.629, 1.735, -15.438], [-6.319, 4.561, -15.416], [-1.704, 6.162, -15.373], [2.067, 3.016, -15.14], [-7.973, 6.597, -15.165], [-4.212, 5.749, -14.567], [-4.282, 10.108, -13.973], [-1.55, 8.457, -13.883], [0.675, 6.816, -13.843], [-2.051, 3.792, -13.536], [1.448, 3.991, -12.941], [0.096, 1.916, -12.981], [-5.599, 8.303, -12.294], [-4.366, 5.523, -12.087], [2.279, 7.37, -11.932], [3.358, 5.161, -11.796], [-3.122, 7.757, -11.757], [-0.954, 6.0, -11.83], [0.194, 8.795, -11.781], [-6.995, 6.08, -11.708], [-4.386, 4.513, -9.84], [-6.36, 9.281, -9.905], [-0.068, 4.547, -9.733], [-2.197, 9.046, -9.619], [-4.141, 10.837, -9.566], [-2.19, 2.966, -9.661], [-6.44, 7.753, -7.648], [-4.384, 6.07, -7.604], [-0.048, 6.044, -7.576], [-2.193, 7.549, -7.483], [2.104, 7.585, -7.508], [0.044, 0.131, -7.466], [-2.16, 9.162, -5.399], [-4.319, 4.581, -5.399], [-6.478, 9.162, -5.399], [-4.319, 10.689, -5.399], [-2.16, 3.054, -5.399], [0.0, 4.581, -5.399], [-4.319, 6.108, -3.239], [-2.16, 7.635, -3.239], [-8.638, 6.108, -3.239], [-6.478, 7.635, -3.239], [0.0, 6.108, -3.239], [-2.16, 1.527, -3.239], [-2.16, 9.162, -1.08], [-4.319, 4.581, -1.08], [-6.478, 9.162, -1.08], [-4.319, 10.689, -1.08], [-2.16, 3.054, -1.08], [0.0, 4.581, -1.08], [-4.319, 6.108, 1.08], [-2.16, 7.635, 1.08], [-8.638, 6.108, 1.08], [-6.478, 7.635, 1.08], [0.0, 6.108, 1.08], [-2.16, 1.527, 1.08], [-2.16, 9.162, 3.239], [-4.319, 4.581, 3.239], [-6.478, 9.162, 3.239], [-4.319, 10.689, 3.239], [-2.16, 3.054, 3.239], [0.0, 4.581, 3.239], [-4.319, 6.108, 5.399], [-2.16, 7.635, 5.399], [-8.638, 6.108, 5.399], [-6.478, 7.635, 5.399], [0.0, 6.108, 5.399], [-2.16, 1.527, 5.399], [-2.112, 3.122, 7.492], [0.083, 4.561, 7.501], [-4.374, 4.518, 7.516], [-6.376, 9.174, 7.573], [-2.239, 9.14, 7.57], [-4.287, 10.789, 7.656], [-2.138, 7.369, 9.563], [-4.473, 6.094, 9.617], [0.191, 6.094, 9.652], [-2.033, 1.645, 9.634], [-4.434, 11.652, 10.249], [-6.277, 8.474, 10.234], [0.062, 1.955, 11.163], [1.464, 4.531, 11.396], [-6.343, 6.247, 11.457], [-2.386, 3.196, 11.764], [-4.718, 9.608, 11.979], [-2.493, 8.002, 12.059], [-4.522, 4.789, 12.387], [0.153, 6.074, 12.735], [-6.781, 8.412, 13.29], [2.445, 7.197, 13.373], [-2.28, 5.546, 13.447], [-0.141, 8.484, 13.478], [-0.355, 3.636, 13.5], [-2.382, 10.218, 13.508], [-4.54, 7.088, 13.611], [-4.482, 11.532, 13.741], [1.919, 4.76, 14.635], [-2.363, 7.853, 14.966], [-6.782, 6.339, 15.009], [-4.533, 4.765, 15.026], [-2.441, 3.241, 15.057], [-4.504, 9.298, 15.078], [-0.243, 6.28, 15.132], [-0.28, 1.727, 15.229], [1.901, 7.002, 16.386], [-6.684, 8.668, 16.378], [-0.2, 4.033, 16.383], [-2.382, 5.558, 16.382], [-2.394, 10.119, 16.392], [-4.566, 7.046, 16.397], [-0.252, 8.556, 16.42], [-4.614, 11.577, 16.415], [-2.398, 3.24, 17.75], [1.907, 4.763, 17.846], [-6.721, 6.313, 17.763], [-2.4, 7.824, 17.771], [-0.235, 6.282, 17.867], [-0.22, 1.7, 17.805], [-4.529, 9.322, 17.835], [-4.545, 4.756, 17.794], [-0.261, 3.974, 19.228], [-4.564, 11.626, 19.215], [-4.58, 7.024, 19.203], [-0.232, 8.589, 19.21], [-2.408, 5.518, 19.202], [1.939, 7.088, 19.217], [-6.709, 8.595, 19.211], [-2.377, 10.14, 19.194], [-4.536, 4.742, 20.653], [-0.232, 6.279, 20.617], [-0.212, 1.697, 20.618], [-4.546, 9.322, 20.63], [-2.418, 7.829, 20.546], [-2.423, 3.263, 20.637], [1.892, 4.784, 20.603], [-6.734, 6.309, 20.616], [-2.344, 5.587, 22.002], [1.982, 7.106, 22.019], [-6.722, 8.601, 22.049], [-2.396, 10.106, 21.987], [-4.562, 7.036, 22.029], [-0.266, 8.521, 22.006], [-0.261, 3.926, 22.066], [-4.571, 11.607, 22.045]]}}, {"contact_face": "(103)", "contact_strains_percent": [4.6, -5.3], "area_angstrom2": 52.8, "formula": "As24In24Pd40V10", "electron_barrier_eV": -0.36, "hole_barrier_eV": 0.61, "interface_energy_J_per_m2": 0.01, "rough_electron_barriers_at_the_semiconductors_upper_and_lower_faces_from_the_field_in_its_middle_eV": [-0.26, -0.46], "k_mesh": [4, 4, 1], "largest_force_eV_per_angstrom": 0.086, "relaxation_settled": true, "thickest_mixed_layer_angstrom": 2.0, "contact_atoms": 50, "contact_atoms_over_3.6_angstrom_from_the_semiconductors": 25, "structure_from_the_learned_potential": {"lattice_angstrom": [[4.319, 6.108, 0.0], [-4.319, 6.108, 0.0], [1.263, 3.639, 38.581]], "species": ["Pd", "Pd", "Pd", "Pd", "Pd", "Pd", "V", "V", "Pd", "Pd", "Pd", "Pd", "Pd", "Pd", "As", "In", "As", "In", "Pd", "Pd", "As", "In", "In", "As", "As", "In", "In", "As", "In", "As", "In", "As", "In", "As", "In", "As", "In", "As", "In", "As", "In", "As", "In", "As", "In", "As", "In", "As", "In", "As", "In", "As", "In", "As", "As", "In", "As", "In", "As", "In", "Pd", "Pd", "In", "As", "In", "As", "Pd", "Pd", "Pd", "Pd", "Pd", "Pd", "V", "V", "Pd", "Pd", "Pd", "Pd", "Pd", "Pd", "V", "V", "Pd", "Pd", "Pd", "Pd", "Pd", "Pd", "V", "V", "Pd", "Pd", "Pd", "Pd", "Pd", "Pd", "V", "V"], "cartesian_positions_angstrom": [[2.967, 5.894, -16.673], [0.841, 9.002, -16.629], [-1.395, 4.664, -16.163], [0.65, 1.565, -16.114], [-1.564, 9.382, -15.752], [0.651, 6.459, -15.592], [0.615, 11.242, -15.191], [2.647, 8.111, -15.081], [0.48, 3.81, -14.533], [-1.743, 6.842, -14.512], [2.728, 5.405, -13.898], [0.302, 8.824, -13.758], [-1.893, 4.331, -13.422], [0.162, 1.314, -13.363], [-2.124, 8.93, -13.05], [0.319, 6.008, -12.797], [2.34, 8.148, -12.37], [0.308, 11.242, -12.0], [-1.897, 6.89, -11.581], [0.222, 3.444, -11.49], [-0.555, 5.359, -10.069], [-2.242, 8.845, -9.744], [-2.012, 3.128, -9.664], [-0.105, 10.393, -9.598], [2.233, 7.616, -7.593], [-0.001, 12.126, -7.577], [0.017, 6.149, -7.556], [-2.218, 7.576, -7.47], [-2.16, 9.162, -5.399], [0.0, 10.689, -5.399], [-2.16, 3.054, -5.399], [0.0, 4.581, -5.399], [-4.319, 6.108, -3.239], [-2.16, 7.635, -3.239], [0.0, 6.108, -3.239], [2.16, 7.635, -3.239], [2.16, 3.054, -1.08], [0.0, 10.689, -1.08], [-2.16, 3.054, -1.08], [0.0, 4.581, -1.08], [-4.319, 6.108, 1.08], [-2.16, 7.635, 1.08], [0.0, 6.108, 1.08], [2.16, 7.635, 1.08], [-2.16, 9.162, 3.239], [0.0, 10.689, 3.239], [-2.16, 3.054, 3.239], [0.0, 4.581, 3.239], [-4.319, 6.108, 5.399], [-2.16, 7.635, 5.399], [0.0, 6.108, 5.399], [2.16, 7.635, 5.399], [2.135, 3.17, 7.43], [0.016, 10.678, 7.589], [-0.064, 4.579, 7.563], [2.136, 9.091, 7.623], [-2.327, 7.627, 9.472], [-0.045, 6.257, 9.576], [2.353, 7.435, 9.826], [0.217, 11.63, 10.095], [-0.58, 8.871, 10.948], [-2.297, 3.534, 11.009], [1.304, 2.165, 11.949], [-0.749, 5.196, 12.097], [1.503, 7.34, 12.483], [-0.743, 10.337, 12.926], [-3.044, 5.654, 12.866], [-0.776, 2.91, 13.299], [1.208, 4.708, 13.489], [-1.029, 7.378, 13.622], [3.362, 6.429, 14.226], [1.082, 9.345, 14.286], [-1.15, 5.041, 14.908], [1.02, 1.92, 14.937], [-1.25, 9.793, 15.379], [0.984, 6.756, 15.431], [-3.448, 5.47, 15.851], [-1.327, 2.434, 15.92], [0.726, 4.187, 16.368], [-1.387, 7.239, 16.435], [0.668, 8.973, 17.008], [2.831, 5.941, 17.03], [-1.548, 4.652, 17.58], [0.611, 1.579, 17.544], [0.53, 6.385, 18.086], [-1.677, 9.496, 18.067], [2.571, 8.179, 18.608], [0.399, 11.22, 18.576], [-1.821, 6.875, 19.169], [0.335, 3.811, 19.168], [0.254, 8.623, 19.705], [2.444, 5.587, 19.775], [-2.019, 4.295, 20.279], [0.203, 1.234, 20.224], [0.055, 6.051, 20.758], [-2.089, 9.115, 20.775], [0.002, 10.831, 21.332], [2.154, 7.842, 21.316]]}, "structure_relaxed_in_r2scan": {"lattice_angstrom": [[4.319, 6.108, 0.0], [-4.319, 6.108, 0.0], [1.307, 3.658, 38.605]], "species": ["Pd", "Pd", "Pd", "Pd", "Pd", "Pd", "V", "V", "Pd", "Pd", "Pd", "Pd", "Pd", "Pd", "As", "In", "As", "In", "Pd", "Pd", "As", "In", "In", "As", "As", "In", "In", "As", "In", "As", "In", "As", "In", "As", "In", "As", "In", "As", "In", "As", "In", "As", "In", "As", "In", "As", "In", "As", "In", "As", "In", "As", "In", "As", "As", "In", "As", "In", "As", "In", "Pd", "Pd", "In", "As", "In", "As", "Pd", "Pd", "Pd", "Pd", "Pd", "Pd", "V", "V", "Pd", "Pd", "Pd", "Pd", "Pd", "Pd", "V", "V", "Pd", "Pd", "Pd", "Pd", "Pd", "Pd", "V", "V", "Pd", "Pd", "Pd", "Pd", "Pd", "Pd", "V", "V"], "cartesian_positions_angstrom": [[2.948, 5.889, -16.662], [0.826, 9.017, -16.624], [-1.403, 4.659, -16.171], [0.636, 1.554, -16.128], [-1.576, 9.36, -15.739], [0.617, 6.465, -15.612], [0.594, 11.227, -15.178], [2.635, 8.152, -15.128], [0.474, 3.797, -14.546], [-1.809, 6.801, -14.484], [2.733, 5.38, -13.875], [0.302, 8.762, -13.744], [-1.895, 4.268, -13.422], [0.104, 1.344, -13.351], [-2.12, 8.926, -13.11], [0.273, 5.999, -12.859], [2.29, 8.102, -12.331], [0.335, 11.256, -12.008], [-1.892, 6.927, -11.564], [0.308, 3.536, -11.492], [-0.558, 5.364, -10.058], [-2.2, 8.846, -9.74], [-2.022, 3.128, -9.707], [-0.09, 10.429, -9.577], [2.232, 7.64, -7.589], [0.014, 12.154, -7.574], [0.033, 6.134, -7.576], [-2.19, 7.584, -7.445], [-2.16, 9.162, -5.399], [0.0, 10.689, -5.399], [-2.16, 3.054, -5.399], [0.0, 4.581, -5.399], [-4.319, 6.108, -3.239], [-2.16, 7.635, -3.239], [0.0, 6.108, -3.239], [2.16, 7.635, -3.239], [2.16, 3.054, -1.08], [0.0, 10.689, -1.08], [-2.16, 3.054, -1.08], [0.0, 4.581, -1.08], [-4.319, 6.108, 1.08], [-2.16, 7.635, 1.08], [0.0, 6.108, 1.08], [2.16, 7.635, 1.08], [-2.16, 9.162, 3.239], [0.0, 10.689, 3.239], [-2.16, 3.054, 3.239], [0.0, 4.581, 3.239], [-4.319, 6.108, 5.399], [-2.16, 7.635, 5.399], [0.0, 6.108, 5.399], [2.16, 7.635, 5.399], [2.134, 3.164, 7.447], [0.007, 10.696, 7.55], [-0.08, 4.561, 7.535], [2.11, 9.078, 7.641], [-2.307, 7.61, 9.463], [-0.05, 6.225, 9.585], [2.322, 7.405, 9.797], [0.182, 11.593, 10.098], [-0.658, 8.898, 11.014], [-2.308, 3.509, 10.992], [1.259, 2.098, 11.962], [-0.747, 5.18, 12.087], [1.517, 7.372, 12.522], [-0.738, 10.33, 12.986], [-3.022, 5.616, 12.894], [-0.775, 2.922, 13.316], [1.203, 4.733, 13.499], [-1.028, 7.382, 13.634], [3.393, 6.44, 14.219], [1.094, 9.368, 14.334], [-1.142, 5.049, 14.925], [1.014, 1.934, 14.969], [-1.244, 9.83, 15.406], [1.001, 6.761, 15.439], [-3.448, 5.492, 15.888], [-1.328, 2.429, 15.946], [0.724, 4.189, 16.379], [-1.388, 7.251, 16.429], [0.668, 8.969, 17.044], [2.843, 5.95, 17.059], [-1.539, 4.666, 17.59], [0.622, 1.585, 17.561], [0.532, 6.393, 18.093], [-1.677, 9.496, 18.091], [2.582, 8.179, 18.627], [0.404, 11.214, 18.591], [-1.79, 6.896, 19.184], [0.33, 3.81, 19.202], [0.275, 8.638, 19.731], [2.453, 5.604, 19.784], [-2.0, 4.313, 20.296], [0.225, 1.233, 20.247], [0.067, 6.053, 20.788], [-2.074, 9.127, 20.8], [0.0, 10.853, 21.347], [2.194, 7.867, 21.327]]}}], "notes_on_the_results": {"notes": ["at electron barriers under 0.11 eV the Fermi level is inside r²SCAN's own conduction band, whose electrons may hold the barrier up", "in all of its cells the two crystals have mixed, so the interface isn't abrupt: the barrier there is that of the mixed layer found, and not of the contact's own crystal and face, and the interface energy includes the heat of that reaction, as far as this thin cell and short search let it go", "the search could add or remove atoms at the chemical potentials given, as if from a reservoir, and the interface energy includes what that gained; had the two crystals been their only source, with pure elements left over, the same cells would give 0.42 J/m², or less if those elements reacted in turn"]}, "run_times": ["structure search with the learned potential PET-MAD, 3 runs (98 to 155 atoms): 631 to 1,119 s each on 16 vCPUs (AMD EPYC, Intel Xeon).", "r²SCAN relaxation in our DFT code, 3 runs (98 to 155 atoms): 90 to 589 s each on 16 vCPUs (AMD EPYC, Intel Xeon).", "r²SCAN single point in our DFT code (99 atoms): 718 s on 16 vCPUs (Intel Xeon).", "r²SCAN single point in our DFT code (155 atoms): 237 s on 60 vCPUs (AMD EPYC).", "r²SCAN single point in our DFT code (98 atoms): 143 s on 16 vCPUs (AMD EPYC)."]}